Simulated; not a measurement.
{"reaction": "[Ni(H₂O)₆]²⁺ + C₂H₄O₇P₂⁴⁻ ⇌ [Ni(C₂H₄O₇P₂)(H₂O)₄]²⁻ + 2 H₂O", "what": "Binding of C₂H₄O₇P₂⁴⁻, to give Ni(II) with 1 × 1-hydroxyethane-1,1-diphosphonate, at a net charge of −2", "ligand": {"name": "1-hydroxyethane-1,1-diphosphonate", "as_a_neutral_molecule": "C₂H₈O₇P₂", "SMILES_without_its_movable_protons,_and_with_its_donors_numbered": "[O-:1]P([O-:2])(=[O:3])C(C)([O-:7])P([O-:4])([O-:5])=[O:6]"}, "about": "An equilibrium in water at 25 °C and infinite dilution, of the sort that decides what wet etches, cleans and polishes dissolve and keep in solution. A complex here has one central atom, and is given in its lowest form found, with whatever number of bound waters that has. Ions and ligands are crossed to fill series, so many of these species would really precipitate, polymerise or react further, or form too slowly to be seen, and none of that is considered.", "series": ["Binding of C₂H₄O₇P₂⁴⁻, to give M(II) with 1 × 1-hydroxyethane-1,1-diphosphonate, at a net charge of −2", "Binding of L, with a charge of −4, to give Ni(II) with 1 × L, at a net charge of −2", "Binding of C₂H₄O₇P₂⁴⁻, to give Ni(II) with n × 1-hydroxyethane-1,1-diphosphonate, at a net charge of +2 − 4n"], "method": {"solvent": "There are two models of the water, both inside a continuum. The fuller one gives each solute 12 explicit outer waters, beyond any that are bound to its centre. The other has no outer waters. The continuum has no hydrogen bonds, and hydrates small or highly charged ions too weakly, so without outer waters a reaction that neutralises charge is often too favourable by many powers of ten.", "structures": "The learned potential OrbMol-v2, with a cheap continuum and corrections from DFT, searched the number of bound waters, the donors, the protons' places, the shape and the conformation. The lowest forms were then relaxed in B3LYP-D4 by PySCF, in C-PCM water with SMD's radii, with def2-SVP on H to F, def2-TZVP on heavier atoms (less the main groups' f functions), and diffuse functions on N, chalcogens and halogens. They were ranked by their free energy in ωB97M-V, the main method, less 8 kJ/mol for each bound water, which is our estimate of its gain from outer waters. The lowest was given outer waters, as were any close second and any likely form with one or two more bound waters, which may last only among outer ones. The lowest of those was then taken, by that method and the potential's vibrations, or by DFT's own where those were in doubt. It's used in every method. The model with no outer waters uses the form from which that cluster was begun, which needn't be its own lowest. Except under its clusters, a species is described below as it is with no outer waters.", "outer_waters": "The learned potential searched about 250 arrangements of the outer waters on that form, and B3LYP-D4 relaxed the whole of the likeliest cluster in which the solute keeps its protons and ligands. Its vibrations are from one-sided differences of DFT's forces, less the potential's estimate of their anharmonic error. A solute X has the chemical potential of X(H₂O)₁₂, less that of (H₂O)₁₂ at a twelfth of the liquid's concentration. One minimum so stands for the liquid's many arrangements. Bound waters may come off as it relaxes, which leaves more than 12 outer ones, and those further ones are subtracted at water's own chemical potential. The solute's conformation isn't searched again among the waters, so it may keep an inner hydrogen bond that they would really open. A free ligand, or an ion with only water's ligands, usually has the mean of two or three independent searches. Any CCSD(T) value with outer waters is ωB97M-V's, plus what CCSD(T) changes in the reaction without them, in which each proton is for this counted as H₃O⁺ less H₂O. There is none if a species has another form among the waters.", "free_energies": "All methods share the terms for nuclear motion: a rigid rotor with B3LYP-D4's unscaled harmonic vibrations, from differences of its forces, with Grimme's free-rotor entropy for modes under about 100 cm⁻¹. Small imaginary wavenumbers, which waters' nearly free turns often give, count as real. The terms include the spin's multiplicity and the symmetry number, which for a complex and its clusters is that of its donors on the nearest ideal polyhedron, halved if it's chiral and its ligand isn't. A linear complex has the whole molecule's, if that is larger. Other forms, conformers and orbital degeneracy aren't counted. Solutes are at 1 mol/L, and water is the pure liquid.", "stand_ins": "So it searched again, with a closed-shell element standing in for the centre, for the forms and outer waters of [Ni(C₂H₄O₇P₂)(H₂O)₄]²⁻. DFT relaxed both results with the real element, and the second was taken if it was clearly lower or a new form.", "energies": "Final energies are single points by PySCF, in the def2-TZVPD basis with density fitting, in SMD's continuum of water at 25 °C, with SMD18's radii for Br and I and at least 2 Å for each metal. Elements past Kr have def2's scalar-relativistic core potentials, and there is no other relativity, no spin–orbit coupling and no counterpoise correction. The second continuum is C-PCM, with 1.2 times the van der Waals radii (1.32 Å for H, and at least 2.4 Å for metals) and no surface tensions. The values in a vacuum are on the same structures. There most ions with two or more negative charges don't bind their last electrons, which only the basis holds in. Open shells are unrestricted. Several fillings of the centre's open shell were tried where its levels lie close. ", "water": "With outer waters, a water molecule's chemical potential is the step from (H₂O)₁₂ to (H₂O)₁₃, by the means of about 16 searches of each. Without them, it's that of one molecule in the continuum, at 55.34 mol/L.", "properties": "Charges, spins and Wiberg's bond orders are of ωB97M-V's orbitals in SMD, in intrinsic atomic orbitals that are built on the free atoms' Hartree–Fock orbitals. The frontier levels are that calculation's too, where the lowest empty one is often a diffuse state, and the dipole is about the centre of mass.", "tests": "Of 464 species that were searched again with twice the starts, 13 came out over 14 kJ/mol lower with outer waters, which is 2.5 powers of ten in a constant, and 13 as much higher. The largest fall was 25 kJ/mol. Of 925 searches of outer waters on ions that had several, 1 ended over 25 kJ/mol above their middle one, or the lower of two. Such a stray is left out, but wouldn't be noticed in a complex with a ligand, which nearly always has only one. In 189 reactions with no outer waters, ωB97M-V/def2-QZVPPD was 2.9 kJ/mol from the main method on average (4.2% of their free energies' mean size). In 189 reactions with no outer waters, ωB97M-V by Psi4 was 0.9 kJ/mol from the main method on average (1.3% of their free energies' mean size).", "runs": "The runs below include those on rival forms, whose warnings needn't apply to the forms that are used."}, "results": [{"model": "with 12 outer waters", "equation": "[Ni(H₂O)₆]²⁺ + C₂H₄O₇P₂⁴⁻ ⇌ [Ni(C₂H₄O₇P₂)(H₂O)₄]²⁻ + 2 H₂O", "known_error": "Against 553 binding constants that were measured, or follow from measured constants, ωB97M-V's values with 12 outer waters were 2.5 powers of ten off on average (50% of their mean size), with a mean error of +1.8. The other methods' average misses were: PBE0-D3(BJ) 3.3, r²SCAN-D4 2.9, CCSD(T) 2.5 (on 131). Between like-charged cases that differ only in the ion or the ligand, the 2741 changes were off by 67% of their measured mean size, and 92% of the 1754 of a power of ten or more had the right sign. Within one oxidation state, the 2708 changes were off by 67% of their measured mean size, and 92% of the 1736 of a power of ten or more had the right sign. The check of ωB97M-V, whose marks were 2 powers of ten, 50% and 85%, was missed. For the 172 with a ligand that we class, like this one, as binding by two donors, the mean error was +2.3, with a standard deviation of 1.8. For the 20 with this case's charges, the mean error was +9.3, with a standard deviation of 4.6. For the 43 with this ion, the mean error was +3.4, with a standard deviation of 2.5. For the 5 with this ligand, the mean error was +2.5, with a standard deviation of 1.8.", "scatter": "Independent searches of one solute's outer waters scatter by about 6 kJ/mol, which here is a standard deviation of about 1.3 in the value.", "log₁₀ K of binding": {"ωB97M-V": 12.8, "PBE0-D3(BJ)": 14.8, "r²SCAN-D4": 13.5}, "agreement": "The 3 methods agree in sign, and span 2.0, or 16% of ωB97M-V's value. They share the structures and the model of the water, whose errors aren't in that spread."}, {"model": "with no outer waters", "equation": "[Ni(H₂O)₆]²⁺ + C₂H₄O₇P₂⁴⁻ ⇌ [Ni(C₂H₄O₇P₂)(H₂O)₄]²⁻ + 2 H₂O", "known_error": "Against 553 binding constants that were measured, or follow from measured constants, ωB97M-V's values with no outer waters were 9.3 powers of ten off on average (185% of their mean size), with a mean error of +9.3. The other methods' average misses were: PBE0-D3(BJ) 10.0, r²SCAN-D4 10.1, LC-ωPBE-D3(BJ) 10.4, CCSD(T) 9.1 (on 188). Between like-charged cases that differ only in the ion or the ligand, the 2741 changes were off by 121% of their measured mean size, and 93% of the 1754 of a power of ten or more had the right sign. Within one oxidation state, the 2708 changes were off by 120% of their measured mean size, and 93% of the 1736 of a power of ten or more had the right sign. The check of ωB97M-V, whose marks were 2 powers of ten, 50% and 85%, was missed. For the 172 with a ligand that we class, like this one, as binding by two donors, the mean error was +9.8, with a standard deviation of 4.6. For the 20 with this case's charges, the mean error was +22.1, with a standard deviation of 4.2. For the 43 with this ion, the mean error was +9.3, with a standard deviation of 5.4. For the 5 with this ligand, the mean error was +17.5, with a standard deviation of 4.3.", "log₁₀ K of binding": {"ωB97M-V": 29.6, "PBE0-D3(BJ)": 31.2, "r²SCAN-D4": 31.6, "LC-ωPBE-D3(BJ)": 30.8}, "agreement": "The 4 methods agree in sign, and span 2.0, or 7% of ωB97M-V's value. They share the structures and the model of the water, whose errors aren't in that spread.", "in_another_continuum": {"ωB97M-V in C-PCM": 45.1}}], "free_energy's_parts_kJ_per_mol": {"ωB97M-V energy in a vacuum": -3142.8, "ωB97M-V SMD solvation": 2976.8, "B3LYP-D4 nuclear motion, with spin and symmetry": -2.8, "total with no outer waters": -168.8, "ωB97M-V change to the model with outer waters": 95.4, "total with 12 outer waters": -73.3}, "species": [{"species": "[Ni(H₂O)₆]²⁺", "spin": "triplet", "spins_tried": ["triplet"], "ωB97M-V_⟨S²⟩": 2.003, "coordination_number": 6, "shape": "octahedral", "bonds_to_the_centre": [{"donor": "H₂O", "B3LYP-D4_lengths_Å": [2.083, 2.084, 2.085, 2.086, 2.086, 2.088], "ωB97M-V_bond_orders": [0.17, 0.17, 0.17, 0.17, 0.17, 0.16]}], "ωB97M-V_charges_e": {"Ni": 1.42, "H₂O, on average": 0.1}, "ωB97M-V_spin_on_the_centre": 1.78, "most_positive_proton": {"on": "O", "ωB97M-V_charge_e": 0.436, "B3LYP-D4_bond_length_Å": 0.972}, "ωB97M-V_levels_eV": {"highest filled": -11.33, "lowest empty": 0.349}, "ωB97M-V_dipole_D": 3.65, "ωB97M-V_SMD_solvation_energy_kJ_per_mol": -916.6, "B3LYP-D4_zero_point_energy_kJ_per_mol": 390.5, "B3LYP-D4_symmetric_stretch_of_the_bonds_to_the_centre_cm⁻¹": 361, "symmetry_number": 24, "searched": {"relaxations by the learned potential": 264, "constitutions ranked by DFT": 7, "forms that DFT began to relax": 5}, "its_clusters_with_outer_waters": [{"hydrogen_bonds_given_to_the_outer_waters": 12, "hydrogen_bonds_taken_from_them": 6, "ωB97M-V_charge_on_them_e": 0.51, "B3LYP-D4_bonds_to_the_centre_Å": {"H₂O": [2.1, 2.103, 2.104, 2.112, 2.113, 2.114]}, "ωB97M-V_chemical_potential_less_that_with_no_outer_waters_kJ_per_mol": -19.2}, {"hydrogen_bonds_given_to_the_outer_waters": 12, "hydrogen_bonds_taken_from_them": 5, "ωB97M-V_charge_on_them_e": 0.55, "B3LYP-D4_bonds_to_the_centre_Å": {"H₂O": [2.098, 2.099, 2.101, 2.102, 2.119, 2.124]}, "ωB97M-V_chemical_potential_less_that_with_no_outer_waters_kJ_per_mol": -19.9}, {"hydrogen_bonds_given_to_the_outer_waters": 12, "hydrogen_bonds_taken_from_them": 5, "ωB97M-V_charge_on_them_e": 0.56, "B3LYP-D4_bonds_to_the_centre_Å": {"H₂O": [2.079, 2.094, 2.108, 2.108, 2.121, 2.14]}, "ωB97M-V_chemical_potential_less_that_with_no_outer_waters_kJ_per_mol": -19.3}]}, {"species": "C₂H₄O₇P₂⁴⁻", "spin": "singlet", "the_ligands'_movable_protons_are_on": {"alcohol O": 1}, "most_positive_proton": {"on": "O", "ωB97M-V_charge_e": 0.375, "B3LYP-D4_bond_length_Å": 0.977}, "ωB97M-V_most_negative_donor's_charge_e": -1.23, "ωB97M-V_levels_eV": {"highest filled": -8.536, "lowest empty": 1.24}, "ωB97M-V_dipole_D": 9.44, "ωB97M-V_SMD_solvation_energy_kJ_per_mol": -3119.6, "B3LYP-D4_zero_point_energy_kJ_per_mol": 216.3, "symmetry_number": 1, "searched": {"relaxations by the learned potential": 264, "constitutions ranked by DFT": 2, "forms that DFT began to relax": 5}, "its_clusters_with_outer_waters": [{"hydrogen_bonds_given_to_the_outer_waters": 0, "hydrogen_bonds_taken_from_them": 15, "ωB97M-V_charge_on_them_e": -1.2, "ωB97M-V_chemical_potential_less_that_with_no_outer_waters_kJ_per_mol": -110.8}, {"hydrogen_bonds_given_to_the_outer_waters": 0, "hydrogen_bonds_taken_from_them": 14, "ωB97M-V_charge_on_them_e": -1.15, "ωB97M-V_chemical_potential_less_that_with_no_outer_waters_kJ_per_mol": -105.7}, {"hydrogen_bonds_given_to_the_outer_waters": 0, "hydrogen_bonds_taken_from_them": 15, "ωB97M-V_charge_on_them_e": -1.21, "ωB97M-V_chemical_potential_less_that_with_no_outer_waters_kJ_per_mol": -111.9}]}, {"species": "[Ni(C₂H₄O₇P₂)(H₂O)₄]²⁻", "spin": "triplet", "spins_tried": ["triplet"], "ωB97M-V_⟨S²⟩": 2.003, "coordination_number": 6, "shape": "octahedral", "opposite_each_other": ["H₂O and H₂O", "H₂O and phosphoryl O of C₂H₄O₇P₂", "H₂O and phosphoryl O of C₂H₄O₇P₂"], "bonds_to_the_centre": [{"donor": "phosphoryl O of C₂H₄O₇P₂", "B3LYP-D4_lengths_Å": [2.038, 2.04], "ωB97M-V_bond_orders": [0.21, 0.21]}, {"donor": "H₂O", "B3LYP-D4_lengths_Å": [2.115, 2.116, 2.136, 2.136], "ωB97M-V_bond_orders": [0.16, 0.16, 0.14, 0.14]}], "ωB97M-V_charges_e": {"Ni": 1.38, "C₂H₄O₇P₂": -3.46, "H₂O, on average": 0.02}, "ωB97M-V_spin_on_the_centre": 1.77, "the_ligands'_movable_protons_are_on": {"alcohol O": 1}, "most_positive_proton": {"on": "O", "ωB97M-V_charge_e": 0.429, "B3LYP-D4_bond_length_Å": 0.971}, "ωB97M-V_levels_eV": {"highest filled": -9.057, "lowest empty": 0.748}, "ωB97M-V_dipole_D": 23.71, "ωB97M-V_SMD_solvation_energy_kJ_per_mol": -997.8, "B3LYP-D4_zero_point_energy_kJ_per_mol": 483.8, "symmetry_number": 2, "searched": {"relaxations by the learned potential": 1848, "constitutions ranked by DFT": 180, "forms that DFT began to relax": 49}, "other_forms": [{"form": "[Ni(C₂H₄O₇P₂)(H₂O)₃]²⁻", "spin": "triplet", "shape": "square pyramidal", "donors": {"phosphoryl O of C₂H₄O₇P₂": 2, "H₂O": 3}, "the_ligands'_movable_protons_are_on": {"alcohol O": 1}, "free_energy_above_it_with_no_outer_waters_kJ_per_mol": {"ωB97M-V": 21.6, "PBE0-D3(BJ)": 14.6, "r²SCAN-D4": 22.2, "LC-ωPBE-D3(BJ)": 13.6}}], "B3LYP-D4_harmonic_wavenumbers_cm⁻¹": "31 45 78 102 117 130 136 140 145 166 169 173 206 214 215 234 245 260 268 275 280 291 303 315 316 328 336 356 412 428 442 449 457 470 481 489 515 531 542 544 549 551 611 626 637 784 902 928 969 1002 1017 1035 1040 1064 1081 1096 1101 1141 1323 1374 1437 1442 1584 1588 1606 1607 2733 2800 3029 3109 3131 3595 3751 3751 3805 3806 3823 3823", "B3LYP-D4_atoms_Å": "Ni 0.000 0.000 0.000; O -1.338 1.060 1.116; P -2.176 0.340 2.199; O -3.126 1.297 2.909; O -2.858 -0.897 1.598; C -1.027 -0.232 3.567; C -1.553 -1.536 4.181; O -1.036 0.799 4.585; P 0.734 -0.443 2.994; O 0.635 -1.102 1.592; O 1.356 0.959 2.886; O 1.454 -1.341 3.985; H -2.618 -1.440 4.446; H -1.448 -2.379 3.484; H -0.987 -1.771 5.095; O -0.579 1.116 -1.727; O 1.370 -1.042 -1.265; O 1.472 1.470 0.382; O -1.452 -1.462 -0.479; H -1.868 1.292 4.442; H -1.006 0.554 -2.394; H -1.266 1.750 -1.463; H 1.843 -1.701 -0.730; H 2.065 -0.452 -1.599; H 1.492 1.378 1.399; H 1.122 2.356 0.204; H -1.078 -2.351 -0.388; H -2.077 -1.345 0.317", "its_clusters_with_outer_waters": [{"hydrogen_bonds_given_to_the_outer_waters": 5, "hydrogen_bonds_taken_from_them": 11, "ωB97M-V_charge_on_them_e": -0.53, "B3LYP-D4_bonds_to_the_centre_Å": {"phosphoryl O of C₂H₄O₇P₂": [2.042, 2.07], "H₂O": [2.097, 2.105, 2.124, 2.167]}, "ωB97M-V_chemical_potential_less_that_with_no_outer_waters_kJ_per_mol": -51.6}], "the_first_cluster's_B3LYP-D4_atoms_Å": "Ni 0.000 0.000 0.000; O -1.541 0.899 1.049; P -2.449 0.059 1.977; O -3.571 0.905 2.567; O -2.921 -1.202 1.244; C -1.465 -0.465 3.480; C -2.011 -1.792 4.021; O -1.623 0.562 4.480; P 0.343 -0.616 3.093; O 0.404 -1.144 1.643; O 0.970 0.787 3.181; O 0.978 -1.611 4.056; H -3.102 -1.733 4.156; H -1.793 -2.625 3.339; H -1.550 -2.010 4.995; O -0.449 1.193 -1.665; O 1.598 -1.048 -1.022; O 1.358 1.466 0.663; O -1.289 -1.529 -0.716; H -2.482 0.987 4.295; H 0.029 0.867 -2.463; H -0.169 2.120 -1.505; H 1.602 -1.962 -0.651; H 2.457 -0.662 -0.730; H 1.227 1.413 1.650; H 1.093 2.360 0.342; H -0.850 -2.387 -0.604; H -2.010 -1.500 0.000; O -1.439 3.547 1.516; H -1.547 2.574 1.345; H -0.877 3.566 2.326; O 2.436 -3.717 3.071; H 3.349 -3.491 3.300; H 1.901 -2.951 3.405; O 0.777 -0.321 -3.611; H -0.081 -0.798 -3.689; H 1.196 -0.719 -2.819; O -1.761 -1.451 -3.442; H -1.904 -2.364 -3.734; H -1.695 -1.505 -2.460; O 3.458 -1.072 5.121; H 2.546 -1.282 4.806; H 3.757 -0.420 4.453; O -5.266 -2.356 2.035; H -5.571 -1.675 2.671; H -4.406 -1.982 1.720; O 0.170 3.285 3.776; H 0.438 2.343 3.610; H 0.994 3.790 3.724; O 3.728 0.872 3.090; H 3.924 0.593 2.176; H 2.740 0.865 3.133; O -5.717 -0.149 3.768; H -6.468 0.404 3.509; H -4.924 0.269 3.328; O 0.266 3.641 -0.534; H -0.393 3.781 0.204; H 0.659 4.503 -0.733; O 1.216 -3.367 0.504; H 0.826 -2.606 1.015; H 1.856 -3.718 1.154; O 3.714 0.288 0.182; H 4.351 0.785 -0.353; H 2.948 0.899 0.325"}], "run_times": ["a search by a learned potential (OrbMol-v2, with a cheap continuum), with single points by B3LYP-D4 in C-PCM water in PySCF, 2 runs (3 to 19 atoms): 18 to 114 s each on 8 vCPUs (AMD EPYC, Intel Xeon).", "relaxation of the likeliest forms by B3LYP-D4 in C-PCM water, in PySCF, 2 runs (15 to 19 atoms): 344 to 481 s each on 8 vCPUs (AMD EPYC).", "a search by a learned potential (OrbMol-v2, with a cheap continuum), with single points and forces by B3LYP-D4 in C-PCM water in PySCF (19 atoms): 189 s on 8 vCPUs (AMD EPYC).", "relaxation of the likeliest forms by B3LYP-D4 in C-PCM water, in PySCF (3 atoms): 17 s on 4 vCPUs (AMD EPYC).", "vibrations by B3LYP-D4 in C-PCM water, in PySCF (3 atoms): 5 s on 4 vCPUs (AMD EPYC).", "def2-TZVPD single points in PySCF, in four functionals in SMD water, and in ωB97M-V also in C-PCM and a vacuum, 7 runs (3 to 19 atoms): 11 to 470 s each on 4 vCPUs (AMD EPYC).", "vibrations by B3LYP-D4 in C-PCM water, in PySCF, 2 runs (15 to 19 atoms): 218 to 258 s each on 16 vCPUs (AMD EPYC).", "a search of outer waters by a learned potential (OrbMol-v2, with a cheap continuum), 7 runs (51 to 64 atoms): 633 to 1,304 s each on 32 vCPUs (AMD EPYC, Intel Xeon).", "relaxation with outer waters by B3LYP-D4 in C-PCM water, in PySCF, 6 runs (51 to 55 atoms): 835 to 1,481 s each on 16 vCPUs (AMD EPYC, Intel Xeon).", "vibrations with outer waters by B3LYP-D4 in C-PCM water, in PySCF, 22 runs (51 to 64 atoms): 1,627 to 3,329 s each on 32 vCPUs (AMD EPYC, Intel Xeon).", "def2-TZVPD single points in PySCF, in three functionals in SMD water, 3 runs (55 atoms): 1,381 to 1,486 s each on 16 vCPUs (AMD EPYC, Intel Xeon).", "a search by a learned potential (OrbMol-v2, with a cheap continuum), with single points by B3LYP-D4 in C-PCM water in PySCF, 2 runs (15 to 28 atoms): 89 to 1,287 s each on 16 vCPUs (AMD EPYC, Intel Xeon).", "def2-TZVPD single points in PySCF, in three functionals in SMD water, 3 runs (51 atoms): 578 to 748 s each on 32 vCPUs (AMD EPYC, Intel Xeon).", "relaxation of the likeliest forms by B3LYP-D4 in C-PCM water, in PySCF, 6 runs (25 to 31 atoms): 1,719 to 2,533 s each on 16 vCPUs (AMD EPYC, Intel Xeon).", "a search by a learned potential (OrbMol-v2, with a cheap continuum), with single points and forces by B3LYP-D4 in C-PCM water in PySCF, 2 runs (31 atoms): 1,933 to 2,394 s each on 16 vCPUs (AMD EPYC).", "a search by a learned potential (OrbMol-v2, with a cheap continuum and a closed-shell stand-in for the centre), with single points by B3LYP-D4 in C-PCM water in PySCF (28 atoms): 1,106 s on 16 vCPUs (AMD EPYC).", "a search by a learned potential (OrbMol-v2, with a cheap continuum and a closed-shell stand-in for the centre), with single points and forces by B3LYP-D4 in C-PCM water in PySCF, 2 runs (25 to 31 atoms): 1,751 to 1,789 s each on 16 vCPUs (AMD EPYC, Intel Xeon).", "def2-TZVPD single points in PySCF, in four functionals in SMD water, and in ωB97M-V also in C-PCM and a vacuum, 17 runs (22 to 28 atoms): 937 to 2,156 s each on 8 vCPUs (AMD EPYC, Intel Xeon).", "vibrations by B3LYP-D4 in C-PCM water, in PySCF, 2 runs (25 to 28 atoms): 1,237 to 1,320 s each on 32 vCPUs (AMD EPYC, Intel Xeon).", "relaxation with outer waters by B3LYP-D4 in C-PCM water, in PySCF, 2 runs (64 atoms): 2,399 to 2,832 s each on 32 vCPUs (AMD EPYC, Intel Xeon).", "a search of outer waters by a learned potential (OrbMol-v2, with a cheap continuum), with a closed-shell stand-in for the centre (64 atoms): 2,251 s on 32 vCPUs (AMD EPYC).", "def2-TZVPD single points in PySCF, in three functionals in SMD water (64 atoms): 1,431 s on 60 vCPUs (Intel Xeon)."]}